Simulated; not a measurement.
{"property": "XPS core-level shifts at a defect", "host": "silicon", "formula": "Si", "space_group": "Fd-3m", "defect": "Bi on a site of Si next to In on a site of Si", "symbol": "Bi_Si–In_Si(0)", "charge": 0, "series": ["Core-level shifts of Bi in silicon", "Core-level shifts of In in silicon", "Core-level shifts of the host's atoms around a guest on a site of Si next to In on a site of Si in silicon"], "method": "Every value is calculated by DFT, and not measured, in the plane-wave PAW program VASP 6.6.1. The cell has 216 sites, on a lattice from r²SCAN in our DFT code, with one mean-value k-point, a cutoff of 320 eV and the PAW files Bi_d, In_d and Si_GW. The start is the lowest state of this charge in an earlier search of many sites, shapes and spins, in r²SCAN and HSE06. Its relaxation is in the meta-GGA r²SCAN, as a closed shell. That state's bonds, charges and core levels are used to choose at most three atoms, within 5.5 Å of the defect. On that structure, r²SCAN, the screened hybrid HSE06 and the GGA PBEsol give each one's binding energy as the difference of two total energies (ΔSCF), without and with a whole core hole. Its electron leaves the cell, the valence electrons relax, and the atoms and the other core electrons are held. The hole has no spin, and there is no spin–orbit coupling. Such an energy holds a constant of the PAW file, so only its shift is given, from a reference in the same supercell. Our own code aligns each cell with the perfect one by its far atoms' core levels, and takes out the potential of a charged defect's images, as Kumagai and Oba's point charges (Phys. Rev. B 89, 195205) in the crystal's calculated static permittivity. The warm-ups start from neutral atoms' density, which in a charged cell draws a harmless warning from VASP's mixer (BRMIX).", "definitions": "A positive shift is to a higher binding energy. It's that between two peaks of one sample, with one Fermi level, in the limit of few defects. A defect that moves the Fermi level also moves all the peaks together, which isn't counted. A charged defect's own potential is counted, with no screening by free carriers or by a nearby defect of the other sign. The initial-state part is from the Kohn–Sham core level in the ground state, and the screening part is the rest, which is negative where the electrons screen the hole better than at the reference. The final state is the one that an SCF with a closed shell reached, and there are no satellites, widths or intensities. Few atoms lie beside a dilute defect, so a shift doesn't show that its peak could be seen. A small v is a vacancy.", "lab_check": "This method missed its lab check, whose mark was a mean miss of 25%. On 36 shifts of a host's atom with one or two known bonds changed, r²SCAN's mean miss was 0.63 eV, or 56% of the measured shifts' mean size (59% in HSE06 and 52% in PBEsol). Of the 34 that were measured at 0.3 eV or more, it gave 33 the right sign and 1 almost no shift, but it gave the smaller shift of Si–H in silicon the wrong sign. All are lines of O, C, Si, Ge or As, so no metal's line was checked, and none was measured at a lone defect in a bulk crystal. They are of the same bond at a surface, at an interface or in a film, where its strain, screening and charge differ. Our shift was too large in 13 of the 14 where our defect was charged (mostly O–H), and too small in 15 of the 22 where it was neutral. On 6 shifts between two forms of a guest, mostly in heavily doped or implanted samples, r²SCAN's mean miss was 2.55 eV (89%), with every sign right. Most of that miss is from two shifts in SiO₂ between forms of opposite charge, which it made about 2.5 times too large.", "known_error": "In our tests in r²SCAN, a cell about twice as large moved 35 shifts at 16 charged defects by a mean 0.02 eV (1.5% of their mean size) and at most 0.08, and 12 shifts at 6 neutral ones by a mean 0.04 eV (6%) and at most 0.15, at a deep defect in silicon. A cutoff of 600 eV with harder PAW files for the light elements moved 20 shifts by a mean 0.01 eV (0.7%). Like atoms' core levels in the perfect cells differ by up to 0.04 eV, and mostly by under 0.01, so a shift of under 0.1 eV means little. Searching 61 defects again, with three times the random moves, found a lower state at 7 of their 183 stable charges (4%).", "notes": ["With one k-point, atoms that should be alike beside a deep defect in silicon can differ in their places and shifts, and the most shifted of them is the one given. ", "Bi's PAW file holds its 5s and 5p shells frozen. It wasn't tested, but in our tests on gas molecules such files made W's and Pt's 4f shifts 31 and 4% larger than all-electron ΔSCF's in PySCF.", "In our tests on a few gas molecules, the frozen core of this PAW file for Si made Si 2p shifts about 10% larger than all-electron ΔSCF's in PySCF with bonds to F or Cl, and about 20% with bonds to O."], "lines": [{"line": "Bi 4f", "atom": "Bi1", "which": "the defect's own Bi", "neighbours_in_r²SCAN": "3 Si at 2.60 Å and 1 In at 2.79 Å", "against": "the line of Bi_Si(+1) in the same crystal", "shift_eV": {"r²SCAN": -0.68, "HSE06": -0.69, "PBEsol": -0.62}, "agreement_between_methods": "The three methods agree on the sign. They span 0.07 eV, or 11% of their mean size.", "parts_in_r²SCAN_eV": {"initial_state": -0.68, "screening": 0.0}, "alignment_and_images_included_in_r²SCAN_eV": -0.19, "reference_sites_in_r²SCAN": [{"neighbours": "4 Si at 2.62 Å"}], "shift_in_r²SCAN_in_a_cell_of_512_sites_eV": -0.68}, {"line": "In 3d", "atom": "In2", "which": "the defect's own In", "neighbours_in_r²SCAN": "3 Si at 2.49 Å and 1 Bi at 2.79 Å", "against": "the line of In_Si(-1) in the same crystal", "shift_eV": {"r²SCAN": 0.64, "HSE06": 0.64, "PBEsol": 0.58}, "agreement_between_methods": "The three methods agree on the sign. They span 0.06 eV, or 10% of their mean size.", "parts_in_r²SCAN_eV": {"initial_state": 0.62, "screening": 0.02}, "alignment_and_images_included_in_r²SCAN_eV": 0.26, "reference_sites_in_r²SCAN": [{"neighbours": "4 Si at 2.52 Å"}], "shift_in_r²SCAN_in_a_cell_of_512_sites_eV": 0.64}, {"line": "Si 2p", "atom": "Si4", "which": "the Si whose bonds the defect changes most, or one of several such, which is on or near a site of its own, 2.5 Å from the nearest part of the defect", "neighbours_in_r²SCAN": "3 Si at 2.33 Å and 1 In at 2.49 Å", "against": "the line of Si in the perfect crystal", "shift_eV": {"r²SCAN": -0.49, "HSE06": -0.5, "PBEsol": -0.43}, "agreement_between_methods": "The three methods agree on the sign. They span 0.07 eV, or 15% of their mean size.", "parts_in_r²SCAN_eV": {"initial_state": -0.43, "screening": -0.06}, "alignment_and_images_included_in_r²SCAN_eV": 0.07, "reference_sites_in_r²SCAN": [{"neighbours": "4 Si at 2.36 Å"}], "shift_in_r²SCAN_in_a_cell_of_512_sites_eV": -0.49}], "structure_in_r²SCAN": {"shape": "One Bi lies on a 4-fold site of Si, with 3 Si at 2.60 Å and 1 In at 2.79 Å. One In lies 0.42 Å from a 4-fold site of Si, with 3 Si at 2.49 Å and 1 Bi at 2.79 Å. Those two atoms are 2.79 Å apart.", "largest_force_eV_per_Å": 0.01, "triplet_above_the_closed_shell_at_this_structure_and_k_point_eV": 1.0, "nearest_and_most_shifted_atoms": {"columns": "atom, x, y and z (Å from the defect's middle), and initial-state shift (eV; Bi 4f, In 3d and Si 2p) from its own site in the perfect crystal, or for one of the defect's own atoms from its reference", "rows": ["Bi1 -0.808 0.804 0.808 -0.68", "In2 0.808 -0.804 -0.807 +0.62", "Si3 2.067 -2.066 0.932 -0.43", "Si4 -0.932 -2.065 -2.067 -0.43", "Si5 2.067 0.939 -2.067 -0.41", "Si6 0.688 2.312 2.310 +0.22", "Si7 -2.310 2.312 -0.688 +0.22", "Si8 -2.315 -0.690 2.315 +0.22", "Si9 3.340 -0.543 -3.340 -0.07", "Si10 3.342 -3.342 -0.542 -0.08", "Si11 0.541 -3.342 -3.342 -0.08", "Si12 -3.557 -1.964 0.788 +0.07", "Si13 -0.788 -1.964 3.558 +0.07", "Si14 1.965 0.790 3.557 +0.07", "Si15 -3.557 0.790 -1.965 +0.07", "Si16 1.965 3.559 0.787 +0.07", "Si17 -4.892 2.157 2.157 +0.10", "Si18 -2.157 2.157 4.892 +0.10"]}, "references": {"Bi_Si(+1)": "One Bi lies on a 4-fold site of Si, with 4 Si at 2.62 Å.", "In_Si(-1)": "One In lies on a 4-fold site of Si, with 4 Si at 2.52 Å."}, "primitive_cell_Å": ["0.0000 2.7221 -2.7221", "-2.7221 -2.7221 0.0000", "0.0000 2.7221 2.7221"], "supercell_matrix": [[-3, -6, -3], [-3, 0, 3], [-3, 0, -3]], "nearest_image_Å": 16.3}, "run_times": ["r²SCAN relaxation in VASP, with core levels and a triplet's single point, 3 runs (216 atoms): 765 to 1,654 s each on 16 vCPUs (AMD EPYC, Intel Xeon).", "r²SCAN relaxation of the perfect cell in VASP, with core levels and Bader charges (216 atoms): 466 s on 16 vCPUs (AMD EPYC).", "r²SCAN single point in VASP, and its Bader charges in critic2 (216 atoms): 447 s on 16 vCPUs (Intel Xeon).", "r²SCAN single points without a core hole and with each, in VASP, from a semilocal warm-up, 4 runs (216 atoms): 469 to 2,796 s each on 16 vCPUs (AMD EPYC, Intel Xeon).", "HSE06 single point without a core hole, in VASP, from a semilocal warm-up, 4 runs (216 atoms): 1,029 to 1,316 s each on 16 vCPUs (AMD EPYC).", "HSE06 single point with a core hole, in VASP, from a semilocal warm-up, 6 runs (216 atoms): 870 to 1,245 s each on 16 vCPUs (AMD EPYC).", "PBEsol single points without a core hole and with each, in VASP, from a semilocal warm-up, 4 runs (216 atoms): 253 to 816 s each on 16 vCPUs (AMD EPYC).", "PBEsol single point without a core hole, in VASP, from a semilocal warm-up (216 atoms): 156 s on 16 vCPUs (AMD EPYC).", "r²SCAN relaxation in VASP, with core levels and a triplet's single point, 3 runs (512 atoms): 2,661 to 4,064 s each on 32 vCPUs (AMD EPYC).", "r²SCAN relaxation of the perfect cell in VASP, with core levels (512 atoms): 1,116 s on 32 vCPUs (Intel Xeon).", "r²SCAN single points without a core hole and with each, in VASP, from a semilocal warm-up, 4 runs (512 atoms): 1,843 to 9,504 s each on 32 vCPUs (AMD EPYC)."]}